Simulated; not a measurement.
{"reaction": "SbH3 → SbH + H2", "what": "Reductive elimination of H–H from antimony trihydride, in the gas", "about": "Each species is calculated as one uncharged molecule in vacuum, in its lowest form found, whatever its form in a real solid, liquid or vapour. Molecules are chosen to fill series, and some have never been made.", "series": ["Reductive elimination of H–H from MH3, in the gas", "Reductive elimination of H–X from SbH2X, in the gas"], "method": {"program": "The DFT code, in Gaussian basis sets, with all electrons and scalar relativity (X2C).", "structures": "Shapes, conformers and spins were searched with the learned potential OrbMol-v2. The lowest few of each spin were then relaxed in PBE0-D3(BJ), which also gave the harmonic vibrations. That used x2c-TZVPPall on C and H, and the energies' basis on other atoms.", "energies": "Single points on those structures, each with a search for lower electronic states, in x2c-TZVPPall (quadruple zeta from K on) with added diffuse functions, and with no counterpoise correction. Open shells are unrestricted, and so is a singlet where that lowers it. Each species has the spin that is lowest in ωB97M-V, which is the main method. ωB97M(2) is a double hybrid.", "CCSD(T)": "On restricted Hartree–Fock orbitals, in x2c-TZVPPall, plus MP2's change on going to x2c-QZVPPall with added diffuse functions. Hf to Hg instead have cc-pwCVTZ-PP and cc-pwCVQZ-PP, with core potentials. The valence is correlated, with any shells just under it, and the rest is frozen. It isn't extrapolated to a complete basis.", "thermal_terms": "An ideal gas at 1 bar, of rigid rotors with PBE0-D3(BJ)'s unscaled harmonic vibrations. The entropy of modes under about 100 cm⁻¹ is damped by Grimme's formula. Only one conformer counts, so entropies and free energies of floppy molecules are rough. All the methods share these terms, and the spin–orbit shift.", "charges_and_bond_orders": "Intrinsic charges and spin populations come from the DFT code's own form of intrinsic atomic orbitals, and bond orders are Wiberg–Mayer indices in similar orbitals.", "spin_orbit_coupling": "Its shift is that of self-consistent two-component PBE0, in a triple-zeta basis with spin–orbit core potentials on heavy atoms. A light degenerate radical has its first-order lowering instead, and a free F, Cl or Br atom has its hydride's shift plus that lowering (an atom's from the DFT code's built-in PBE atom)."}, "check_against_measurements": "This reaction counts as unchecked, as the check had too few cases like it. On 16 measured enthalpies of reductive elimination (of H2, CH4, SiH4 or a halogen, mostly from groups 13 and 14), ωB97M-V is off by a mean of 11 kJ/mol (3.7%), and passes the marks that were set beforehand.", "check_of_the_search": "Of 139 random reactions that were searched again, with 2.5 times the effort and other random starts, 0 of 263 species and 2 of 32 saddles came out over 4 kJ/mol lower. The largest fall in a barrier was 41 kJ/mol (13%). The reaction enthalpies moved by a mean of 0.1 kJ/mol (0.04%). That leaves out 1 whose repeat hadn't ended.", "products_less_reactants": {"enthalpy_at_298_K_kJ_per_mol": {"ωB97M-V": 103.3, "PBE0-D3(BJ)": 108.2, "r²SCAN-D4": 99.5, "ωB97M(2)": 106.6, "CCSD(T)": 99.1}, "agreement": "The 5 values agree on its sign. They span 9 kJ/mol, or 9% of ωB97M-V's.", "its_parts_kJ_per_mol": {"ωB97M-V electronic energy": 112.0, "spin–orbit shift": -4.2, "PBE0-D3(BJ) zero-point energy": -12.3, "heating to 298 K": 7.8}, "PBE0-D3(BJ)_entropy_at_298_K_J_per_mol_K": 109, "ωB97M-V_Gibbs_energy_at_1_bar_kJ_per_mol": {"298 K": 71, "500 K": 48, "700 K": 24}, "D3(BJ)_dispersion's_part_of_PBE0's_value_kJ_per_mol": 2.4}, "barrier": {"path": "One step, in the reactant's spin, in which a hydrogen moves from the centre to the ligand, which leaves. No other mechanism was searched, and one may be faster. No saddle in the product's spin was searched, nor the crossing to it, so the real rate may be higher or lower by powers of ten.", "no_result": "The learned potential OrbMol-v2 found a saddle point, but neither PBE0-D3(BJ) nor ωB97M-V gave one from it that joins these reactants and products. That doesn't show that there is none."}, "species": [{"species": "SbH3", "name": "antimony trihydride", "formula": "H3Sb", "spin": "singlet", "starts_relaxed": {"by the learned potential": 16, "by DFT, until clearly higher": 3}, "in_PBE0-D3(BJ)": {"bonds_to_the_centre": [{"ligand": "H", "count": 3, "distances_Å": {"Sb–H": 1.708}, "bond_order": 0.99, "relaxed_force_constant_N_per_m": 228, "ligand's_intrinsic_charge_e": -0.09}], "angles_degrees": {"H–Sb–H": [92]}, "centre's_charge_e": {"intrinsic": 0.26, "Bader": 0.97}, "dipole_moment_D": 0.26, "highest_filled_level_eV": -7.52, "orbital_gap_eV": 7.17, "zero_point_energy_kJ_per_mol": 50.2, "entropy_at_298_K_J_per_mol_K": 233, "strongest_harmonic_infrared_bands_[cm⁻¹,km/mol]": [[799, 57], [842, 38], [1971, 459]], "atoms_Å": "Sb 0.000 0.000 0.000; H 1.153 -0.791 -0.980; H -1.027 0.261 -1.340; H -0.774 -1.479 0.363"}}, {"species": "SbH", "name": "antimony monohydride", "formula": "HSb", "spin": "triplet", "⟨S²⟩_in_ωB97M-V": 2.005, "spins_tried": ["singlet", "triplet"], "starts_relaxed": {"by the learned potential": 18, "by DFT, until clearly higher": 2}, "in_PBE0-D3(BJ)": {"bonds_to_the_centre": [{"ligand": "H", "count": 1, "distances_Å": {"Sb–H": 1.716}, "bond_order": 0.99, "relaxed_force_constant_N_per_m": 221, "ligand's_intrinsic_charge_e": -0.08}], "centre's_charge_e": {"intrinsic": 0.08, "Bader": 0.33}, "centre's_intrinsic_spin_population": 2.05, "dipole_moment_D": 0.19, "highest_filled_level_eV": -6.46, "orbital_gap_eV": 3.59, "zero_point_energy_kJ_per_mol": 11.6, "entropy_at_298_K_J_per_mol_K": 212, "strongest_harmonic_infrared_bands_[cm⁻¹,km/mol]": [[1936, 176]], "atoms_Å": "Sb 0.000 0.000 0.000; H -1.532 -0.690 0.351"}}, {"species": "H2", "name": "hydrogen", "formula": "H2", "smiles": "[H][H]", "spin": "singlet"}], "run_times": ["search over shapes, conformers and spins, with the learned potential OrbMol-v2, 3 runs (2 to 4 atoms): 10 to 21 s each on 4 vCPUs (AMD EPYC).", "PBE0-D3(BJ) relaxations and vibrations, in the DFT code, 3 runs (2 to 4 atoms): 3 to 51 s each on 4 vCPUs (AMD EPYC).", "single points in four functionals, with PBE0's charges and bond orders, in the DFT code, 3 runs (2 to 4 atoms): 10 to 22 s each on 4 vCPUs (AMD EPYC).", "PBE0 single points without and with spin–orbit coupling, in the DFT code, 3 runs (2 to 4 atoms): 3 to 6 s each on 4 vCPUs (AMD EPYC).", "CCSD(T) in a triple-zeta basis, and MP2 in a quadruple-zeta one, in the DFT code, 3 runs (2 to 4 atoms): 3 to 8 s each on 4 vCPUs (AMD EPYC).", "search for the saddle point, with the learned potential OrbMol-v2 (4 atoms): 52 s on 4 vCPUs (AMD EPYC).", "PBE0-D3(BJ) saddle search and vibrations, in the DFT code (4 atoms): 113 s on 4 vCPUs (AMD EPYC).", "ωB97M-V saddle search, relaxations and vibrations, in the DFT code (4 atoms): 184 s on 4 vCPUs (AMD EPYC)."]}